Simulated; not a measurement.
{"series": "on bare Mo(110): MMe₃ dissociates at its bond to Me", "what_changes": "the central atom M", "about": "These values are gathered from the members' own records, and the series may have further members that aren't given here. A pair of members is compared in the methods that have both. The methods disagree on it if two put it in opposite orders, each by more than any stated margin, and it's otherwise too close to tell if one is within that margin. Signs are counted likewise. A percentage is null where the mean size is within the margin. Agreement between methods doesn't show that they're right.", "quantities": [{"quantity": "the largest rise on the whole way from the reactants to the products, any desorption included, in eV", "methods_and_checks": ["Plane-wave PAW DFT on slabs in the DFT code, with no zero-point terms. A learned potential proposed the structures, r²SCAN+rVV10 converged them, and any other method is a single point on those. This sort of step missed our check against measurements. Against 10 barriers from the gas to the dissociation of H₂, CH₄ and NH₃ on elemental metals, derived from experiments, r²SCAN+rVV10 was off by 0.34 eV on average (55% of their mean size), and too low in 9. Of 24 differences over 0.3 eV between those cases, r²SCAN+rVV10 had the right sign in 24, and was off by 0.26 eV (35%) on average. Most of the references are for a rigid face, where ours relaxes. That of H₂ on Ru is on the way in from the gas, where ours is a later saddle. No precursor was checked. RPBE has no dispersion term, so can put a state that dispersion binds, as it does a large adsorbed molecule, far too high. The methods' agreement is therefore also counted without it."], "members": [{"member": "Al (monomer)", "note": "A path with no barrier was found. The rise from the adsorbed complex is unknown."}, {"member": "Ga", "r²SCAN+rVV10": 0.11, "rev-vdW-DF2": 0.09, "RPBE": 0.07}, {"member": "In", "note": "No saddle was found. Its own record lists a doubt.", "r²SCAN+rVV10": 0.0}]}, {"quantity": "the adsorption energy, in eV", "methods_and_checks": ["Plane-wave PAW DFT on slabs in the DFT code, with no zero-point terms. A learned potential proposed the structures, r²SCAN+rVV10 converged them, and any other method is a single point on those. This sort of step missed our check against measurements. Against 10 barriers from the gas to the dissociation of H₂, CH₄ and NH₃ on elemental metals, derived from experiments, r²SCAN+rVV10 was off by 0.34 eV on average (55% of their mean size), and too low in 9. Of 24 differences over 0.3 eV between those cases, r²SCAN+rVV10 had the right sign in 24, and was off by 0.26 eV (35%) on average. Most of the references are for a rigid face, where ours relaxes. That of H₂ on Ru is on the way in from the gas, where ours is a later saddle. No precursor was checked. RPBE has no dispersion term, so can put a state that dispersion binds, as it does a large adsorbed molecule, far too high. The methods' agreement is therefore also counted without it."], "members": [{"member": "Al (monomer)", "r²SCAN+rVV10": -2.16, "rev-vdW-DF2": -1.85, "RPBE": -0.56}, {"member": "Ga", "r²SCAN+rVV10": -1.99, "rev-vdW-DF2": -1.65, "RPBE": -0.27}], "agreement": {"margin": 0.03, "all methods but RPBE": {"on_each_member's_sign": {"agree": 2, "disagree": 0}, "on_each_pair's_order": {"agree": 1, "disagree": 0}}, "all methods": {"on_each_member's_sign": {"agree": 2, "disagree": 0}, "on_each_pair's_order": {"agree": 1, "disagree": 0}}, "rev-vdW-DF2 against r²SCAN+rVV10": {"on_each_member's_sign": {"agree": 2, "disagree": 0}, "on_each_pair's_order": {"agree": 1, "disagree": 0}, "mean_difference": 0.325, "mean_absolute_difference_as_percent_of_the_mean_size": 15.7, "mean_absolute_difference_in_changes_between_members_as_percent_of_their_mean_size": 17.6}, "RPBE against r²SCAN+rVV10": {"on_each_member's_sign": {"agree": 2, "disagree": 0}, "on_each_pair's_order": {"agree": 1, "disagree": 0}, "mean_difference": 1.66, "mean_absolute_difference_as_percent_of_the_mean_size": 80.0, "mean_absolute_difference_in_changes_between_members_as_percent_of_their_mean_size": 70.6}}}, {"quantity": "the reaction energy, in eV", "methods_and_checks": ["Plane-wave PAW DFT on slabs in the DFT code, with no zero-point terms. A learned potential proposed the structures, r²SCAN+rVV10 converged them, and any other method is a single point on those. This sort of step missed our check against measurements. Against 10 barriers from the gas to the dissociation of H₂, CH₄ and NH₃ on elemental metals, derived from experiments, r²SCAN+rVV10 was off by 0.34 eV on average (55% of their mean size), and too low in 9. Of 24 differences over 0.3 eV between those cases, r²SCAN+rVV10 had the right sign in 24, and was off by 0.26 eV (35%) on average. Most of the references are for a rigid face, where ours relaxes. That of H₂ on Ru is on the way in from the gas, where ours is a later saddle. No precursor was checked. RPBE has no dispersion term, so can put a state that dispersion binds, as it does a large adsorbed molecule, far too high. The methods' agreement is therefore also counted without it."], "members": [{"member": "Al (monomer)", "r²SCAN+rVV10": -2.7, "rev-vdW-DF2": -2.39, "RPBE": -1.15}, {"member": "Ga", "r²SCAN+rVV10": -2.83, "rev-vdW-DF2": -2.52, "RPBE": -1.2}, {"member": "In", "note": "Its own record lists a doubt.", "r²SCAN+rVV10": -3.34, "rev-vdW-DF2": -2.98, "RPBE": -1.52}], "agreement": {"margin": 0.03, "all methods but RPBE": {"on_each_member's_sign": {"agree": 3, "disagree": 0}, "on_each_pair's_order": {"agree": 3, "disagree": 0}}, "all methods": {"on_each_member's_sign": {"agree": 3, "disagree": 0}, "on_each_pair's_order": {"agree": 3, "disagree": 0}}, "rev-vdW-DF2 against r²SCAN+rVV10": {"on_each_member's_sign": {"agree": 3, "disagree": 0}, "on_each_pair's_order": {"agree": 3, "disagree": 0}, "mean_difference": 0.327, "mean_absolute_difference_as_percent_of_the_mean_size": 11.0, "mean_absolute_difference_in_changes_between_members_as_percent_of_their_mean_size": 7.8}, "RPBE against r²SCAN+rVV10": {"on_each_member's_sign": {"agree": 3, "disagree": 0}, "on_each_pair's_order": {"agree": 3, "disagree": 0}, "mean_difference": 1.67, "mean_absolute_difference_as_percent_of_the_mean_size": 56.4, "mean_absolute_difference_in_changes_between_members_as_percent_of_their_mean_size": 42.2}}}]}